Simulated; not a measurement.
{"formula": "YSbSe3", "space_group": "R-3", "property": "Mössbauer parameters", "of": {"nucleus": "121Sb"}, "method": {"name": "r²SCAN+rVV10", "program": "dft", "known_error": "In our tests its isomer shifts missed 16 measured ones by 0.5 mm/s on average, and its quadrupole couplings missed 83 measured ones of various elements, three of them Sb's, by 10% in the median."}, "notes": ["The parameters are for atoms at rest. Velocities are for the γ ray of 37.13 keV. The coupling is eQVzz, for the ground level's tabulated quadrupole moment Q of −543 mb (Stone, IAEA, INDC(NDS)-0833, 2021).", "The isomer shift is against InSb, from the density at the nucleus by a straight line that is fitted to the measured shifts of 16 sites. In our tests that line put InSb itself at +0.47 mm/s, and not at zero. How well it ranks similar crystals hasn't been tested.", "Spin–orbit coupling is left out, which can move the gradients at and beside Sb. In our tests it moved some heavy elements' by next to nothing, and Bi's in Bi₂Se₃ by over half.", "The remaining notes are on the crystal's structure and ground state.", "Without spin–orbit coupling, a narrow gap in r²SCAN+rVV10 of a compound of Sb, Te, Hg or Tl can be too wide as well as too narrow."], "values": {"sites": {"Sb": {"isomer_shift_mm_per_s": -8.06, "quadrupole_coupling_mm_per_s": 0.33, "Vzz_1e21_V_per_m2": -0.76, "asymmetry": 0, "Vzz_axis": "along c"}}}, "structure": {"cell": {"a": 7.2, "c": 19.253}, "sites": [["Y", "6c", 0, 0, 0.1483], ["Sb", "6c", 0, 0, 0.3412], ["Se", "18f", 0.0014, 0.3011, 0.2488]], "relaxed_in": "r²SCAN+rVV10", "starting_structure": "a calculated one from the Alexandria database"}, "ground_state": {"method": "r²SCAN+rVV10", "program": "dft", "energy_above_hull_meV_per_atom": 94, "magnetic_order": "none"}, "notes_on_the_results": {"notes": ["By Löwdin's projections, Sb's valence shell holds 1.93 s and 2.33 p electrons, of which the p orbital along the axis of Vzz holds 0.78 electrons, and the two across it 0.78 each on average. These counts move charge from anions to cations, so they compare only between sites with like neighbours, and to about 0.03 electron. In our tests an imbalance of under 0.2 electron followed the gradient poorly. In a few test crystals an s electron was worth about −19 mm/s of shift, and a p electron +1.", "The remaining notes are on the crystal's structure and ground state.", "Another structure of this formula, one from Alexandria in space group P2_1/m, lies 64 meV per atom below the crystal."]}, "run_times": {"this_property": ["r²SCAN+rVV10 single point with electric field gradients (10 atoms, 162 k-points): 26 s on 4 vCPUs (AMD EPYC).", "r²SCAN+rVV10 single point (10 atoms, 162 k-points): 32 s on 4 vCPUs (AMD EPYC).", "Together these used 3.9 vCPU-minutes."]}}